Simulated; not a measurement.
{"formula": "Ti5Ge4", "space_group": "Pnma", "property": "phonon spectrum", "method": {"name": "harmonic phonons by finite displacements in r²SCAN", "program": "The DFT code for the forces and phonopy 4.13 for the interpolation, with our own scripts for the force constants and sums", "known_error": "In our tests on crystals that r²SCAN makes metals without moments, the entropy at 298 K was typically 2% from the measured one and at worst 13% too low (13 crystals), the highest optical frequency at Γ, without any longitudinal shift, typically 4% and at worst 14% (14), and the zone's boundary wasn't tested."}, "notes": ["The force constants are from frozen waves at 8 distinct wavevectors, on a superlattice that is at least 13 Å across.", "The k-mesh stands for a supercell 37 Å across, and not the 48 or more that we aim at in a metal, to keep within our limits on one calculation's memory and time.", "The electrons are smeared by 0.15 eV, which weakens any anomaly that comes from the Fermi surface.", "The sums over the modes are given whether or not the crystal survives to each temperature, and leave out anharmonicity, thermal expansion and the electrons' part.", "The k-points can move a metal's low modes far: in our tests a denser mesh raised one by half in one metal, and made a large imaginary one real in another.", "An instability that the Fermi surface causes between the calculated wavevectors could be missed, as could a weak one to a uniform strain.", "The Debye temperature is that of a Debye spectrum with the same mean frequency, and can lie far from the usual one, which rests on the sound waves.", "The dispersion's lines are in the reciprocal axes of the conventional cell, and run from Γ up to the wave that doubles the primitive cell. A point with * is interpolated, which is least sure for the lowest branches, and can make a real mode imaginary. Only the lowest and the highest modes are listed, and … stands for the rest.", "Wavevectors q are in the reciprocal axes of the conventional cell."], "structure": {"cell": {"a": 6.651, "b": 12.793, "c": 6.757}, "sites": [["Ti", "4c", 0.1746, 0.25, 0.0033], ["Ti", "8d", 0.0142, 0.094, 0.6783], ["Ti", "8d", 0.1484, 0.6256, 0.8338], ["Ge", "4c", 0.0476, 0.25, 0.3887], ["Ge", "4c", 0.3182, 0.25, 0.6511], ["Ge", "8d", 0.1936, 0.0396, 0.037]], "relaxed_in": "r²SCAN", "starting_structure": "a calculated one from the Materials Project"}, "values": {"has_imaginary_modes": false, "highest_frequency_cm-1": 352, "optical_frequencies_at_gamma_cm-1": [73, 92, 94, 98, 101, 104, 108, 113, 114, 115, 120, 127, 127, 130, 136, 137, 138, 142, 142, 143, 143, 144, 146, 151, 154, 155, 156, 158, 159, 160, 161, 169, 172, 175, 175, 177, 179, 183, 186, 188, 188, 189, 191, 193, 199, 199, 200, 200, 203, 208, 215, 218, 218, 219, 222, 224, 224, 225, 226, 230, 235, 235, 235, 237, 238, 241, 243, 244, 245, 245, 250, 253, 259, 260, 262, 264, 268, 272, 273, 276, 277, 284, 286, 286, 286, 288, 288, 290, 292, 300, 300, 301, 303, 315, 319, 321, 321, 321, 322, 330, 331, 338, 338, 351, 352], "frequencies_at_zone_boundary_cm-1": {"q = (0, 1/2, 0)": [43, 43, 51, 51, 82, 82, 103, 103, 108, 108, 112, 112, 118, 118, 122, 122, 130, 130, 135, 135, 139, 139, 141, 141, 146, 146, 158, 158, 158, 158, 159, 159, 163, 163, 165, 165, 173, 173, 185, 185, 185, 185, 190, 190, 193, 193, 195, 195, 199, 199, 206, 206, 209, 209, 215, 215, 220, 220, 224, 224, 226, 226, 232, 232, 233, 233, 237, 237, 244, 244, 248, 248, 251, 251, 254, 254, 261, 261, 262, 262, 275, 275, 276, 276, 284, 284, 285, 285, 291, 291, 294, 294, 298, 298, 302, 302, 316, 316, 320, 320, 323, 323, 331, 331, 338, 338, 351, 351], "q = (1/2, 0, 0)": [76, 76, 85, 85, 101, 101, 108, 108, 115, 115, 120, 120, 128, 128, 128, 128, 129, 129, 134, 134, 141, 141, 144, 144, 146, 146, 150, 150, 153, 153, 163, 163, 168, 168, 173, 173, 176, 176, 180, 180, 181, 181, 182, 182, 186, 186, 188, 188, 195, 195, 200, 200, 205, 205, 210, 210, 222, 222, 223, 223, 228, 228, 231, 231, 238, 238, 243, 243, 244, 244, 246, 246, 250, 250, 251, 251, 262, 262, 267, 267, 270, 270, 272, 272, 284, 284, 288, 288, 289, 289, 292, 292, 297, 297, 311, 311, 318, 318, 324, 324, 327, 327, 331, 331, 340, 340, 345, 345], "q = (0, 0, 1/2)": [82, 82, 89, 89, 95, 95, 98, 98, 112, 112, 114, 114, 125, 125, 128, 128, 128, 128, 134, 134, 138, 138, 140, 140, 146, 146, 148, 148, 152, 152, 159, 159, 166, 166, 172, 172, 176, 176, 177, 177, 179, 179, 185, 185, 188, 188, 195, 195, 198, 198, 203, 203, 205, 205, 217, 217, 220, 220, 221, 221, 222, 222, 231, 231, 238, 238, 242, 242, 243, 243, 243, 243, 243, 243, 251, 251, 261, 261, 265, 265, 273, 273, 276, 276, 285, 285, 285, 285, 293, 293, 295, 295, 301, 301, 307, 307, 320, 320, 320, 320, 326, 326, 332, 332, 335, 335, 351, 351], "q = (0, 1/2, 1/2)": [82, 82, 90, 90, 93, 93, 95, 95, 111, 111, 119, 119, 127, 127, 127, 127, 129, 129, 134, 134, 139, 139, 142, 142, 149, 149, 150, 150, 154, 154, 154, 154, 164, 164, 171, 171, 172, 172, 175, 175, 179, 179, 182, 182, 188, 188, 197, 197, 203, 203, 204, 204, 208, 208, 215, 215, 218, 218, 218, 218, 224, 224, 230, 230, 237, 237, 239, 239, 241, 241, 243, 243, 245, 245, 255, 255, 259, 259, 267, 267, 275, 275, 275, 275, 278, 278, 292, 292, 293, 293, 297, 297, 298, 298, 307, 307, 316, 316, 321, 321, 330, 330, 330, 330, 334, 334, 351, 351], "q = (1/2, 1/2, 0)": [87, 87, 87, 87, 100, 100, 100, 100, 115, 115, 115, 115, 127, 127, 127, 127, 138, 138, 138, 138, 141, 141, 141, 141, 146, 146, 146, 146, 158, 158, 158, 158, 166, 166, 166, 166, 176, 176, 176, 176, 184, 184, 184, 184, 192, 192, 192, 192, 197, 197, 197, 197, 206, 206, 206, 206, 222, 222, 222, 222, 230, 230, 230, 230, 241, 241, 241, 241, 246, 246, 246, 246, 248, 248, 248, 248, 263, 263, 263, 263, 273, 273, 273, 273, 285, 285, 285, 285, 290, 290, 290, 290, 305, 305, 305, 305, 321, 321, 321, 321, 329, 329, 329, 329, 343, 343, 343, 343], "q = (1/2, 1/2, 1/2)": [99, 99, 99, 99, 106, 106, 106, 106, 113, 113, 113, 113, 124, 124, 124, 124, 135, 135, 135, 135, 145, 145, 145, 145, 150, 150, 150, 150, 158, 158, 158, 158, 163, 163, 163, 163, 168, 168, 168, 168, 184, 184, 184, 184, 195, 195, 195, 195, 202, 202, 202, 202, 215, 215, 215, 215, 222, 222, 222, 222, 228, 228, 228, 228, 239, 239, 239, 239, 241, 241, 241, 241, 250, 250, 250, 250, 266, 266, 266, 266, 272, 272, 272, 272, 281, 281, 281, 281, 294, 294, 294, 294, 308, 308, 308, 308, 320, 320, 320, 320, 330, 330, 330, 330, 343, 343, 343, 343], "q = (1/2, 0, 1/2)": [99, 99, 99, 99, 104, 104, 109, 109, 109, 109, 114, 114, 125, 125, 126, 126, 134, 134, 139, 139, 142, 142, 143, 143, 149, 149, 152, 152, 152, 152, 159, 159, 162, 162, 165, 165, 170, 170, 175, 175, 177, 177, 182, 182, 194, 194, 196, 196, 200, 200, 204, 204, 212, 212, 219, 219, 221, 221, 221, 221, 227, 227, 234, 234, 239, 239, 240, 240, 240, 240, 243, 243, 247, 247, 249, 249, 262, 262, 268, 268, 271, 271, 278, 278, 281, 281, 283, 283, 289, 289, 292, 292, 304, 304, 314, 314, 321, 321, 323, 323, 324, 324, 330, 330, 343, 343, 345, 345]}, "dispersion_cm-1": {"(ζ, 0, 0)": {"ζ = 0": [0, 0, 0, 73, 92, 94, 98, 101, 104, 108, 113, 113, 115, 120, 127, 127, 130, "…", 331, 338, 338, 351, 352], "ζ = 1/4*": [41, 45, 78, 93, 94, 100, 100, 104, 110, 110, 113, 120, 122, 123, 123, 125, "…", 330, 336, 340, 349, 350], "ζ = 1/2": [76, 76, 85, 85, 101, 101, 108, 108, 115, 115, 120, 120, 128, 128, 128, 128, 129, 129, 134, 134, 141, 141, 144, 144, 146, 146, 150, 150, 153, 153, "…", 324, 324, 327, 327, 331, 331, 340, 340, 345, 345]}, "(0, ζ, 0)": {"ζ = 0": [0, 0, 0, 73, 92, 94, 98, 101, 104, 108, 113, 113, 115, 120, 127, 127, 130, "…", 331, 338, 338, 351, 352], "ζ = 1/4*": [22, 26, 43, 62, 74, 101, 104, 104, 106, 106, 114, 116, 116, 116, 123, "…", 331, 338, 338, 351, 351], "ζ = 1/2": [43, 43, 51, 51, 82, 82, 103, 103, 108, 108, 112, 112, 118, 118, 122, 122, 130, 130, 135, 135, 139, 139, 141, 141, 146, 146, 158, 158, 158, 158, 159, 159, "…", 320, 320, 323, 323, 331, 331, 338, 338, 351, 351]}, "(0, 0, ζ)": {"ζ = 0": [0, 0, 0, 73, 92, 94, 98, 101, 104, 108, 113, 113, 115, 120, 127, 127, 130, "…", 331, 338, 338, 351, 352], "ζ = 1/4*": [45, 49, 76, 80, 89, 95, 99, 105, 110, 111, 113, 117, 119, 125, 125, "…", 333, 335, 338, 351, 352], "ζ = 1/2": [82, 82, 89, 89, 95, 95, 98, 98, 112, 112, 114, 114, 125, 125, 128, 128, 128, 128, 134, 134, 137, 137, 140, 140, 147, 147, 148, 148, 152, 152, "…", 320, 320, 326, 326, 332, 332, 335, 335, 351, 351]}}, "density_of_states": {"bin_width_cm-1": 20, "percent_of_modes": [0, 0, 0, 1, 3, 7, 9, 9, 8, 9, 7, 10, 8, 8, 8, 5, 7, 2]}, "mean_frequency_cm-1": 212, "mean_frequency_by_element_cm-1": {"Ti": 231, "Ge": 188}, "debye_temperature_of_the_mean_frequency_K": 406, "widest_gap_cm-1": 0, "zero_point_energy_meV_per_atom": 39.4, "vibrational_free_energy_meV_per_atom": {"50 K": 39, "100 K": 37, "200 K": 24, "298 K": 0, "600 K": -114, "1000 K": -324}, "vibrational_entropy_J_per_K_mol_atoms": {"50 K": 1.4, "100 K": 6.9, "200 K": 18.6, "298 K": 27.3, "600 K": 43.9, "1000 K": 56.4}, "isochoric_heat_capacity_J_per_K_mol_atoms": {"50 K": 4.0, "100 K": 12.6, "200 K": 20.4, "298 K": 22.7, "600 K": 24.4, "1000 K": 24.7}, "isochoric_specific_heat_at_298_K_J_per_g_K": 0.386, "mean_on_site_force_constant_N_per_m": {"Ti": 164, "Ge": 173}, "rms_displacement_along_one_axis_at_298_K_Å": {"Ti": 0.069, "Ge": 0.069}, "rms_displacement_along_one_axis_at_0_K_Å": {"Ti": 0.042, "Ge": 0.038}, "rms_displacement_by_axis_at_298_K_Å": {"Ti": {"a": 0.07, "b": 0.069, "c": 0.068}, "Ge": {"a": 0.069, "b": 0.069, "c": 0.067}}}, "ground_state": {"method": "r²SCAN", "program": "dft", "energy_above_hull_meV_per_atom": 0, "magnetic_order": "none"}, "notes_on_the_results": {"notes": ["The zone's boundary is listed only where a wave doubles the cell. The softest mode there has 56% of its kinetic energy on Ge and 44% on Ti, and moves the atoms mostly along a.", "The spectrum has no gap wider than 6 cm⁻¹."]}, "run_times": {"this_property": ["r²SCAN single point, 132 runs: from 44 s (36 atoms, 64 k-points) to 7.9 min (72 atoms, 32 k-points) on 16 vCPUs, summing to 8.4 h.", "phonopy, phonon spectrum and thermal properties from given force constants (36 atoms): 3 s on 4 vCPUs (AMD EPYC).", "phonopy, phonon density of states from given force constants (36 atoms): 2 s on 4 vCPUs (AMD EPYC).", "phonopy, phonon dispersion from given force constants (36 atoms): 2 s on 4 vCPUs (AMD EPYC).", "Together these used 135 vCPU-hours."]}}